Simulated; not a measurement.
{"conductor": "NiAl (CsCl type)", "boundary": "Σ3 (111)[1-10] symmetric tilt boundary", "disorientation_deg": 60.0, "guest": "P in place of Ni", "series": ["The resistance that guests add to the Σ3 (111)[1-10] symmetric tilt boundary of NiAl (CsCl type)", "The resistance that P adds to conductors' grain boundaries"], "method": "Landauer transmission at zero bias between two semi-infinite perfect crystals, from plane-wave PAW DFT in our DFT code, in r²SCAN, PBEsol and LAK (the meta-GGA of Lebeda, Aschebrock and Kümmel), all on one structure. The junction's potential comes from a slab of 61 atoms, with about 15 Å or more of each crystal, k-points that span 38 Å or more, a Gaussian smearing of 0.1 eV and no search for lower electronic states. Each crystal's potential comes from a bulk run of its own. The plane waves fade out smoothly around 480 eV in r²SCAN, 360 eV in PBEsol and 570 eV in LAK. The conductance per area, G, is averaged over the electrons' energies at 300 K, with the atoms at rest, and is summed over 887 inequivalent k-points in r²SCAN, which the program refined. With G₁ and G₂ the perfect crystals' ballistic conductances, the specific resistance is 1/G − (1/G₁ + 1/G₂)/2, a formula that takes the arriving electrons' directions to be randomised. 1 fΩ m² is 10⁻¹⁵ Ω m². Those sizes and methods are of the cell with 7.04 guests per nm². The clean boundary has the same cutoffs, in its own repeat.", "structure_found_by": "The clean boundary is flat, ordered and at 0 K. 665 trials on interatomic potentials, ranked by the learned potential PET-MAD, proposed its forms, at the crystal's own composition. r²SCAN relaxed the best in a periodic bicrystal, whose boundaries are about 14 Å apart, and this is the lowest that ended soundly, or the simplest that ties with it. It was then set between two perfect crystals at r²SCAN's lattice, which were held at the offset of that bicrystal's grains, and r²SCAN relaxed the 21 Å between them again, in a slab with about 7 Å or more of each. At 1.76 guests per nm², a learned potential proposed the guest's sites, r²SCAN relaxed 2 of them, and the lowest sound one was taken. Each denser cell starts from that site in a smaller repeat, with no new search, so it needn't be the lowest form at its coverage, and whether it would form wasn't calculated. Every cell was relaxed as a bicrystal with guests at one of its two boundaries, whose grains could part and slide, and then between perfect crystals as the clean one was. The guests are an ordered array, and not a random one. The dilute guest had no moment over 0.1 μB, so no cell has spin.", "tests": "On 15 ordered grain boundaries in 11 conductors, 25 Å of each crystal in the slab changed the resistance by at most 0.5%. Relaxing a region about 10 Å thicker around each of those boundaries changed its resistance by at most 2%. As a second code, SIESTA with TBtrans repeated 200 of our smaller ordered boundaries in PBEsol, on the same structures and by the same formula. Of those, 95 had a guest, and 183 were drawn at random. It gave no result on 2 more. Our DFT code's whole resistance differed from SIESTA's by a median 1.3%, and by at most 20%. In seven null tests, in which the guest was the host's own atom in a shaken supercell, the resistance came within 1.5% of the clean boundary's, and our margin for a real change is twice that. Without the refined run, what the guests add in the main method moved by a median 0.2% of the clean boundary's resistance, and by at most 3%, in 51 cells of 19 cases. A null test at copper's coherent twin was then 3.6% off, so without that run the margin is 7% at a boundary that reflects under a tenth.", "lab_check": "We found no usable measurement of what a known amount of an impurity adds to a boundary's resistance. On elemental metals' clean boundaries this method missed its lab check, as in earlier studies, since real polycrystals resisted up to several times as much.", "the_dilute_site": {"about": "In r²SCAN, PBEsol and RPBE, on r²SCAN's structures, scaled to each method's lattice, at a fixed length and at 0 K. A negative energy favours the boundary over the guest's lowest such site in the bulk. In 20 tests, twice the area moved such an energy by about 0.04 eV on average (3 to 6% of the mean size), and by 0.2 eV at most. The lab check above isn't of these energies.", "sort": "in place of Ni", "distance_from_the_boundary's_plane_A": 1.03, "segregation_energy_eV": {"r²SCAN": -1.48, "PBEsol": -1.34, "RPBE": -1.26}}, "by_coverage": [{"guests_per_nm2": 1.76, "guests'_spacing_along_their_rows_and_between_those_A": [8.1, 7.0], "doubts": ["Some of these results are doubtful; see the notes after them."], "results": {"r²SCAN": {"specific_resistance_fOhm_m2": 1.01, "conductance_per_fOhm_m2": 0.5159, "perfect_crystal's_ballistic_conductance_per_fOhm_m2": 1.08, "percent_of_channels_reflected": 52.2, "program's_estimate_of_the_k_sum's_error_in_the_conductance_percent": 0.8}, "PBEsol": {"specific_resistance_fOhm_m2": 0.978, "conductance_per_fOhm_m2": 0.5258, "perfect_crystal's_ballistic_conductance_per_fOhm_m2": 1.08, "percent_of_channels_reflected": 51.4, "program's_estimate_of_the_k_sum's_error_in_the_conductance_percent": 0.7}, "LAK": {"specific_resistance_fOhm_m2": 1.05, "conductance_per_fOhm_m2": 0.5067, "perfect_crystal's_ballistic_conductance_per_fOhm_m2": 1.08, "percent_of_channels_reflected": 53.0, "program's_estimate_of_the_k_sum's_error_in_the_conductance_percent": 0.6}}, "clean_boundary's_specific_resistance_fOhm_m2": {"r²SCAN": 0.7, "PBEsol": 0.679, "LAK": 0.718}, "added_resistance_fOhm_m2": {"r²SCAN": 0.313, "PBEsol": 0.299, "LAK": 0.329}, "added_as_percent_of_the_clean": {"r²SCAN": 45, "PBEsol": 44, "LAK": 46}, "agreement": "All 3 methods with a value have it raise the resistance, by 44% to 46%.", "in_r²SCAN": {"guest's_neighbours_within_1.25_times_its_shortest_bonds_A": {"Ni": [2.13, 2.64, 2.89, 2.9], "Al": [2.52, 2.52, 2.55, 2.59, 2.7, 2.77, 2.77]}, "widening_over_the_clean_boundary_A": 0.04, "grains'_slide_from_the_start_A": 0.03, "largest_change_in_a_distance_under_3.5_A_from_the_start_A": 0.14, "guest's_Bader_charge_e": -1.84}, "notes_on_the_results": {"doubts": ["In r²SCAN and PBEsol and LAK this cell or the clean one lacks the second, refined self-consistent run, so their difference is less sure."]}}, {"guests_per_nm2": 3.52, "guests'_spacing_along_their_rows_and_between_those_A": [4.0, 7.0], "doubts": ["Some of these results are doubtful; see the notes after them."], "results": {"r²SCAN": {"specific_resistance_fOhm_m2": 1.16, "conductance_per_fOhm_m2": 0.4808, "perfect_crystal's_ballistic_conductance_per_fOhm_m2": 1.08, "percent_of_channels_reflected": 55.6, "program's_estimate_of_the_k_sum's_error_in_the_conductance_percent": 0.8}, "PBEsol": {"specific_resistance_fOhm_m2": 1.1, "conductance_per_fOhm_m2": 0.4958, "perfect_crystal's_ballistic_conductance_per_fOhm_m2": 1.09, "percent_of_channels_reflected": 54.4, "program's_estimate_of_the_k_sum's_error_in_the_conductance_percent": 0.8}, "LAK": {"specific_resistance_fOhm_m2": 1.21, "conductance_per_fOhm_m2": 0.4677, "perfect_crystal's_ballistic_conductance_per_fOhm_m2": 1.08, "percent_of_channels_reflected": 56.7, "program's_estimate_of_the_k_sum's_error_in_the_conductance_percent": 0.8}}, "clean_boundary's_specific_resistance_fOhm_m2": {"r²SCAN": 0.7, "PBEsol": 0.679, "LAK": 0.718}, "added_resistance_fOhm_m2": {"r²SCAN": 0.456, "PBEsol": 0.417, "LAK": 0.494}, "added_as_percent_of_the_clean": {"r²SCAN": 65, "PBEsol": 61, "LAK": 69}, "agreement": "All 3 methods with a value have it raise the resistance, by 61% to 69%.", "in_r²SCAN": {"guest's_neighbours_within_1.25_times_its_shortest_bonds_A": {"Ni": [2.14, 2.37], "Al": [2.42, 2.52, 2.56, 2.63, 2.71]}, "widening_over_the_clean_boundary_A": 0.12, "grains'_slide_from_the_start_A": 0.24, "largest_change_in_a_distance_under_3.5_A_from_the_start_A": 0.45, "guest's_Bader_charge_e": -1.79}, "notes_on_the_results": {"doubts": ["In r²SCAN and PBEsol and LAK this cell or the clean one lacks the second, refined self-consistent run, so their difference is less sure."]}}, {"guests_per_nm2": 7.04, "guests'_spacing_along_their_rows_and_between_those_A": [4.0, 3.5], "doubts": ["Some of these results are doubtful; see the notes after them."], "results": {"r²SCAN": {"specific_resistance_fOhm_m2": 1.04, "conductance_per_fOhm_m2": 0.5093, "perfect_crystal's_ballistic_conductance_per_fOhm_m2": 1.08, "percent_of_channels_reflected": 52.7, "program's_estimate_of_the_k_sum's_error_in_the_conductance_percent": 0.8}, "PBEsol": {"specific_resistance_fOhm_m2": 0.968, "conductance_per_fOhm_m2": 0.5288, "perfect_crystal's_ballistic_conductance_per_fOhm_m2": 1.08, "percent_of_channels_reflected": 51.2, "program's_estimate_of_the_k_sum's_error_in_the_conductance_percent": 0.7}, "LAK": {"specific_resistance_fOhm_m2": 1.08, "conductance_per_fOhm_m2": 0.4983, "perfect_crystal's_ballistic_conductance_per_fOhm_m2": 1.08, "percent_of_channels_reflected": 53.7, "program's_estimate_of_the_k_sum's_error_in_the_conductance_percent": 0.7}}, "clean_boundary's_specific_resistance_fOhm_m2": {"r²SCAN": 0.7, "PBEsol": 0.679, "LAK": 0.718}, "added_resistance_fOhm_m2": {"r²SCAN": 0.336, "PBEsol": 0.288, "LAK": 0.359}, "added_as_percent_of_the_clean": {"r²SCAN": 48, "PBEsol": 42, "LAK": 50}, "agreement": "All 3 methods with a value have it raise the resistance, by 42% to 50%.", "in_r²SCAN": {"guest's_neighbours_within_1.25_times_its_shortest_bonds_A": {"Ni": [2.19, 2.19], "Al": [2.7, 2.71, 2.71, 2.71, 2.71, 2.71]}, "widening_over_the_clean_boundary_A": 0.76, "grains'_slide_from_the_start_A": 2.35, "largest_change_in_a_distance_under_3.5_A_from_the_start_A": 2.35, "guest's_Bader_charge_e": -1.51}, "notes_on_the_results": {"doubts": ["From its start at the searched site the grains slid by 2.4 Å, and neighbours' distances changed by up to 2.4 Å. So the boundary has changed its form, and the added resistance includes that.", "In r²SCAN and PBEsol and LAK this cell or the clean one lacks the second, refined self-consistent run, so their difference is less sure."]}}], "the_boundary": {"about": "In r²SCAN, for the clean boundary in the periodic bicrystal. A bond joins unlike atoms within 3.1 Å. An atom is disturbed if its neighbours lie, as a root mean square, over a tenth of the shortest bond from their places in either grain.", "lattice_constants_A": [2.864, 2.864, 2.864], "energy_J_m2": 0.834, "excess_volume_A3_per_A2": 0.34, "repeat's_area_A2": 14.2, "the_boundary's_plane_is": "a mirror", "disturbed_atoms_per_nm2": 35.2, "net_bonds_missing_per_nm2": 14.1, "shortest_distances_A": {"bicrystal": {"Al–Al": 2.83, "Al–Ni": 2.34, "Ni–Ni": 2.36}, "bulk": {"Al–Al": 2.86, "Al–Ni": 2.48, "Ni–Ni": 2.86}}}, "structure_at_7.04_guests_per_nm2": {"guest's_place_among_the_atoms_between_counted_from_0": 11, "repeat_in_the_plane_A": [[4.05, 0.0, 0.0], [2.025, 3.5074, 0.0]], "lower_crystal": {"fills_the_heights_below_A": 3.04, "vectors_A": [[-2.025, 3.5074, 0.0], [-4.05, 0.0, 0.0], [-2.025, 1.1691, 1.6534]], "atoms_A": [["Ni", 3.042, 1.662, 4.28], ["Al", 3.042, 1.662, 6.761]]}, "atoms_between_A": [["Al", 5.067, 2.831, 3.445], ["Ni", 3.042, 1.662, 4.287], ["Al", 1.017, 0.494, 5.104], ["Ni", 5.067, 2.832, 5.914], ["Al", 3.042, 1.663, 6.781], ["Ni", 1.017, 0.494, 7.562], ["Al", 5.067, 2.833, 8.395], ["Ni", 3.042, 1.664, 9.336], ["Al", 1.017, 0.495, 10.009], ["Ni", 5.067, 2.834, 10.893], ["Al", 3.042, 1.665, 11.721], ["P", 5.067, 2.836, 13.084], ["Al", 3.042, 1.67, 14.451], ["Ni", 5.067, 2.839, 15.275], ["Al", 1.017, 0.501, 16.162], ["Ni", 3.041, 1.67, 16.836], ["Al", 5.066, 2.84, 17.776], ["Ni", 1.016, 0.502, 18.61], ["Al", 3.041, 1.671, 19.396], ["Ni", 5.066, 2.84, 20.251], ["Al", 1.016, 0.502, 21.074], ["Ni", 3.041, 1.672, 21.897], ["Al", 5.066, 2.841, 22.726], ["Ni", 1.016, 0.503, 23.553], ["Al", 3.041, 1.673, 24.379]], "upper_crystal": {"fills_the_heights_above_A": 24.794, "vectors_A": [[2.025, -3.5074, 0.0], [4.05, 0.0, 0.0], [2.025, -1.1691, 1.6534]], "atoms_A": [["Ni", 3.041, 4.011, 18.594], ["Al", 3.041, 4.011, 21.074]]}}, "run_times": ["r²SCAN relaxation between two leads, in our DFT code, 2 runs (41 atoms): 14 to 108 s each on 16 vCPUs (AMD EPYC, Intel Xeon 6975P-C).", "r²SCAN relaxation of a bicrystal and its third vector, in our DFT code (128 atoms): 17 s on one H100.", "r²SCAN relaxation of a bicrystal and its third vector, in our DFT code (128 atoms): 12 s on 32 vCPUs (AMD EPYC).", "r²SCAN relaxation between two leads, in our DFT code, 2 runs (82 to 164 atoms): 127 to 395 s each on 32 vCPUs (AMD EPYC, AMD EPYC 9755).", "r²SCAN transmission in our DFT code, 2 runs (122 to 244 atoms): 1,349 to 2,855 s each on 32 vCPUs (AMD EPYC, AMD EPYC 9755).", "PBEsol transmission in our DFT code, 2 runs (122 to 244 atoms): 1,099 to 3,351 s each on 32 vCPUs (AMD EPYC, AMD EPYC 9755).", "LAK transmission in our DFT code, 2 runs (122 to 244 atoms): 2,679 to 6,565 s each on 32 vCPUs (AMD EPYC 9755, Intel Xeon).", "r²SCAN transmission in our DFT code, 2 runs (61 atoms): 159 to 1,034 s each on 16 vCPUs (AMD EPYC 9755, Intel Xeon 6975P-C).", "PBEsol transmission in our DFT code, 2 runs (61 atoms): 201 to 1,399 s each on 16 vCPUs (Intel Xeon).", "LAK transmission in our DFT code, 2 runs (61 atoms): 148 to 1,945 s each on 16 vCPUs (AMD EPYC, Intel Xeon).", "r²SCAN relaxation of a bicrystal and its third vector, in our DFT code, 4 runs (32 to 64 atoms): 16 to 142 s each on 16 vCPUs (Intel Xeon, Intel Xeon 6975P-C)."]}